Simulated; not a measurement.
{"formula": "BaYb2Mo4O16", "space_group": "C2/c", "property": "orbital make-up of the electronic states", "method": {"name": "r²SCAN, with Löwdin's projections of the states", "program": "our DFT code", "known_error": "In our tests on 61 crystals, our DFT code and VASP agreed within 0.05 eV on a centre and 1 point on a share nine times in ten, but another choice of orbitals often changes a share by 10 to 60% of itself, and typically moves a centre by 0.1 eV, or by 0.3 for an early metal's d and 0.7 for a metal's p."}, "notes": ["Our DFT code projects the states on free atoms' orbitals, made orthogonal by Löwdin's method, and our own script averages over energy, so counts and shares are approximate.", "A shell's centre is the mean energy of the middle 80% of its filled states, over all its element's atoms, and its marks are the means around their 10% and 90% points. Its count includes its share of the bonds, so a formally empty shell has one too.", "What a shell has below the lowest energy that is counted, as in the 2s bands of N, O and F, is left out, so its count can be short.", "Energies are from the valence-band top, and states are counted down to −12 eV, or −17 for Ba 5p. A shell may have gaps between its marks, so its centre is a mean and needn't be a level. Weight in a distant band can pull a mark far out, and the centre too.", "The shares of the highest filled and the lowest empty state are means over any states that are degenerate with them. Those within 0.3 eV can differ, since a flatter band nearby can outweigh that state.", "The rest of the states lies in shells that aren't named, such as most elements' outer s, or in no orbital, as between the atoms. Most metals' empty p shells aren't projected on, so their neighbours' counts and shares take in part of that weight.", "The empty d shell of Ba is projected on for the shares, and not for the counts.", "The d shells of Ba and Yb are wide enough to take in part of the neighbours' states, so their weight in the filled states can be too high.", "These states are calculated without spin–orbit coupling, which would split Ba 5p and Yb 4f.", "The remaining notes are on the crystal's structure and ground state.", "r²SCAN binds trivalent Yb too weakly, by about 0.6 eV for each Yb atom beyond its usual error, and divalent YbCl₂ by 0.4, in our tests against measurement. It also puts Yb's filled 4f levels too high, which narrows the gap of a compound of divalent Yb or closes it.", "Beside the open 4f shell of trivalent Ce, Eu or Yb, the gap in r²SCAN usually opens at the 4f levels, and was 4 to 8 times too narrow in our tests on five oxides.", "r²SCAN can choose the wrong magnetic order, or give one to a crystal that really has none."], "caution": "The crystal's structure or ground state is in some doubt; see the notes after the results.", "values": {"filled_shells": {"Ba 5p": {"electrons_per_atom": 5.9, "centre_eV": -9.83, "lower_mark_eV": -9.9, "upper_mark_eV": -8.9}, "Yb 5d": {"electrons_per_atom": 1.1, "centre_eV": -3.3, "lower_mark_eV": -4.9, "upper_mark_eV": -1.1}, "Yb 4f": {"electrons_per_atom": 13.0, "centre_eV": -1.46, "lower_mark_eV": -2.5, "upper_mark_eV": -0.4}, "Mo 4d": {"electrons_per_atom": 3.4, "centre_eV": -3.91, "lower_mark_eV": -4.9, "upper_mark_eV": -2.4}, "O 2p": {"electrons_per_atom": 4.8, "centre_eV": -2.22, "lower_mark_eV": -4.5, "upper_mark_eV": -0.4}}, "shares_within_0.3_eV_of_the_valence_band_top_percent": {"O 2p": 83, "Yb 4f": 14, "Mo 4d": 1, "the rest": 2}, "shares_within_0.3_eV_of_the_conduction_band_bottom_percent": {"Yb 4f": 92, "O 2p": 6, "Mo 4d": 1, "the rest": 1}, "shares_of_the_highest_filled_state_percent": {"O 2p": 86, "Yb 4f": 11, "Mo 4d": 1, "the rest": 2}, "shares_of_the_lowest_empty_state_percent": {"Yb 4f": 92, "O 2p": 5, "Mo 4d": 2, "Yb 5d": 1, "the rest": 1}, "other_spins_edge_below_the_valence_band_top_eV": 0.04, "other_spins_edge_above_the_conduction_band_bottom_eV": 2.77, "top_and_bottom_have_opposite_spins": false}, "structure": {"cell": {"a": 5.176, "b": 12.404, "c": 19.486, "beta": 92.09}, "sites": [["Ba", "4e", 0, 0.0328, 0.25], ["Yb", "8f", 0.0028, 0.1482, 0.4689], ["Mo", "8f", 0.0016, 0.2567, 0.8548], ["Mo", "8f", 0.0142, 0.4415, 0.0897], ["O", "8f", 0.1237, 0.418, 0.3331], ["O", "8f", 0.1341, 0.1346, 0.8296], ["O", "8f", 0.165, 0.3292, 0.0432], ["O", "8f", 0.1774, 0.2368, 0.5657], ["O", "8f", 0.2058, 0.302, 0.7099], ["O", "8f", 0.2289, 0.4485, 0.6013], ["O", "8f", 0.2353, 0.1505, 0.1305], ["O", "8f", 0.2422, 0.0167, 0.5337]], "relaxed_in": "r²SCAN", "starting_structure": "a calculated one from the Materials Project"}, "ground_state": {"method": "r²SCAN", "program": "our DFT code", "energy_above_hull_meV_per_atom": 0, "magnetic_order": "ferromagnetic", "kind_of_order_is_decided_in_this_method": false}, "notes_on_the_results": {"notes": ["The highest energy at which Ba 5p holds most of the states is −9.74 eV, and the next band begins 4.55 eV above that.", "The remaining notes are on the crystal's structure and ground state.", "The magnetic order is undecided, since the lowest states are too close to rank with confidence."]}, "run_times": {"this_property": ["Our DFT code, r²SCAN single point with density of states, 2 runs (46 atoms, 108 k-points, 432-point k-mesh for the density of states, spin-polarised): 13 to 16 min each on 16 vCPUs (AMD EPYC).", "Of these, the runs added for the analysis of the shells (methods run: r²SCAN) used 4.2 vCPU-hours.", "Of these, the runs added for the analysis of the band edges (methods run: r²SCAN) used 3.4 vCPU-hours.", "A calculation may also rest on runs that weren't added for it."]}}